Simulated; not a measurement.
{"formula": "Au4GaAl", "space_group": "P2_1/c", "property": "Bader charges", "method": {"name": "r²SCAN, with Bader's analysis of the density", "program": "our DFT code", "known_error": "In our tests on over 100 crystals, our DFT code's and VASP's mean charges of an element differed by 0.01 e in the median, and by about 0.3 e at most, in perchlorates, where our DFT code's match a calculation with all the electrons."}, "notes": ["Sites are numbered by element in the order of the structure's list, and are given only where an element's atoms differ by 0.05 e or more.", "A Bader charge is not an oxidation state: in a salt it's usually smaller, and in an alloy it also counts how the atoms share the space.", "Our own script averages the atoms' charges, and gives any maximum of the density on a bond between two like atoms of a non-metal or metalloid to those atoms.", "Electrons between the atoms, as in an electride, count as an atom's unless the density has a maximum there.", "The values leave out spin–orbit coupling."], "structure": {"cell": {"a": 6.232, "b": 7.36, "c": 4.822, "beta": 107.69}, "sites": [["Au", "4e", 0.1576, 0.1539, 0.621], ["Au", "4e", 0.3523, 0.6547, 0.9105], ["Ga", "2a", 0, 0, 0], ["Al", "2b", 0.5, 0, 0]], "relaxed_in": "r²SCAN", "starting_structure": "a calculated one from the Alexandria database"}, "values": {"mean_charges_e": {"Au": -0.65, "Ga": 0.7, "Al": 1.9}, "charges_of_unlike_sites_e": {"Au1": -0.57, "Au2": -0.73}, "mean_basin_volumes_Å3": {"Au": 21.3, "Ga": 13.0, "Al": 7.0}}, "ground_state": {"method": "r²SCAN", "program": "our DFT code", "energy_above_hull_meV_per_atom": 65, "magnetic_order": "none"}, "run_times": {"this_property": ["Our DFT code, r²SCAN single point with Bader charges (12 atoms, 440 k-points): 11 s on 16 vCPUs (AMD EPYC)."]}}